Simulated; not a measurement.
{"formula": "BaSm2CuO5", "space_group": "Pnma", "property": "permittivity and refractive index", "units": {}, "notes": ["The starting structure is a measured one from the Crystallography Open Database, with 36 atoms in the primitive cell.", "Our PAW files hold the 4f electrons of Sm in the core, as those of a trivalent ion, so its 4f moments and levels are left out unless a method treats that shell by name.", "The ground states with a U are in r²SCAN+U (U = 3 eV on Cu).", "Each ground state has the lowest of a few collinear magnetic orders, which needn't be the real crystal's.", "A method without structure_from relaxed the crystal itself. Its time sums all of its runs on this crystal, with any search of magnetic orders. A method with structure_from starts from that ground state, whose runs its time leaves out, and so does one with relaxed_again_from, which then relaxes the crystal by its own method. Runs on elements and free atoms, which many crystals share, are mostly left out too. Machines differ, so like runs' times can differ severalfold. K-points are counted before symmetry."], "caution": "Some of these results are doubtful; see the notes after them.", "calculated": {"the local density approximation": [{"method": "LDA", "program": "dft", "structure_from": "LDA", "calculation": "the dielectric response", "magnetic_order_of_its_ground_state": "antiferromagnetic", "qualified_as": {"refractive index": "of the electrons alone, at long wavelengths", "birefringence": "of the electrons alone, at long wavelengths; in size"}, "caution": "Some of these results are doubtful; see the notes after them.", "values": {"static permittivity": 23.2, "electronic permittivity": 9.07, "refractive index": 3.01, "birefringence": 1.09}, "details": {"static permittivity": "a mean over directions, with 23.8 along a, 25.9 along b and 19.8 along c of the calculated Pnma cell", "electronic permittivity": "a mean over directions, with 11.3 along a, 10.7 along b and 5.16 along c of the calculated Pnma cell", "refractive index": "a mean over directions, with 3.36 along a, 3.28 along b and 2.27 along c of the calculated Pnma cell"}, "vCPU_hours": 460, "longest_run": "LDA DFPT Γ-point phonons, permittivity and Born charges with their ground state (72 atoms, 48 k-points, 384-point k-mesh for the field's response in a reduced basis, spin-polarised): 14 h on 32 vCPUs (AMD EPYC)", "notes_on_the_results": {"notes": ["In LDA, whose gaps are usually too narrow, the least direct gap is only 0.62 eV, so the index and the figures that follow from it may be too large."]}}], "GGAs": [{"method": "BLYP", "program": "dft", "structure_from": "BLYP", "calculation": "the dielectric response", "magnetic_order_of_its_ground_state": "antiferromagnetic", "qualified_as": {"refractive index": "of the electrons alone, at long wavelengths", "birefringence": "of the electrons alone, at long wavelengths; in size"}, "caution": "Some of these results are doubtful; see the notes after them.", "values": {"static permittivity": 27.8, "electronic permittivity": 6.34, "refractive index": 2.52, "birefringence": 0.505}, "details": {"static permittivity": "a mean over directions, with 24.3 along a, 31 along b and 28 along c of the calculated Pnma cell", "electronic permittivity": "a mean over directions, with 7.11 along a, 7.18 along b and 4.73 along c of the calculated Pnma cell", "refractive index": "a mean over directions, with 2.67 along a, 2.68 along b and 2.17 along c of the calculated Pnma cell"}, "vCPU_hours": 388, "longest_run": "BLYP DFPT Γ-point phonons, permittivity and Born charges with their ground state (72 atoms, 36 k-points, 192-point k-mesh for the field's response in a reduced basis, spin-polarised): 12 h on 32 vCPUs (AMD EPYC)", "notes_on_the_results": {"notes": ["In BLYP, whose gaps are usually too narrow, the least direct gap is only 0.85 eV, so the index and the figures that follow from it may be too large."]}}, {"method": "PBE", "program": "dft", "structure_from": "PBE", "calculation": "the dielectric response", "magnetic_order_of_its_ground_state": "antiferromagnetic", "qualified_as": {"refractive index": "of the electrons alone, at long wavelengths", "birefringence": "of the electrons alone, at long wavelengths; in size"}, "caution": "Some of these results are doubtful; see the notes after them.", "values": {"static permittivity": 25.3, "electronic permittivity": 6.6, "refractive index": 2.57, "birefringence": 0.517}, "details": {"static permittivity": "a mean over directions, with 23.3 along a, 27.8 along b and 24.9 along c of the calculated Pnma cell", "electronic permittivity": "a mean over directions, with 7.48 along a, 7.4 along b and 4.92 along c of the calculated Pnma cell", "refractive index": "a mean over directions, with 2.74 along a, 2.72 along b and 2.22 along c of the calculated Pnma cell"}, "vCPU_hours": 381, "longest_run": "PBE DFPT Γ-point phonons, permittivity and Born charges with their ground state (72 atoms, 32 k-points, 144-point k-mesh for the field's response in a reduced basis, spin-polarised): 12 h on 32 vCPUs (AMD EPYC)", "notes_on_the_results": {"notes": ["In PBE, whose gaps are usually too narrow, the least direct gap is only 0.87 eV, so the index and the figures that follow from it may be too large."]}}, {"method": "PBEsol", "program": "dft", "structure_from": "PBEsol", "calculation": "the dielectric response", "magnetic_order_of_its_ground_state": "antiferromagnetic", "qualified_as": {"refractive index": "of the electrons alone, at long wavelengths", "birefringence": "of the electrons alone, at long wavelengths; in size"}, "caution": "Some of these results are doubtful; see the notes after them.", "values": {"static permittivity": 23.2, "electronic permittivity": 7.34, "refractive index": 2.71, "birefringence": 0.679}, "details": {"static permittivity": "a mean over directions, with 22.4 along a, 25.5 along b and 21.7 along c of the calculated Pnma cell", "electronic permittivity": "a mean over directions, with 8.6 along a, 8.35 along b and 5.08 along c of the calculated Pnma cell", "refractive index": "a mean over directions, with 2.93 along a, 2.89 along b and 2.25 along c of the calculated Pnma cell"}, "vCPU_hours": 489, "longest_run": "PBEsol DFPT Γ-point phonons, permittivity and Born charges with their ground state (72 atoms, 48 k-points, spin-polarised): 15 h on 32 vCPUs (AMD EPYC)", "notes_on_the_results": {"notes": ["The k-mesh may be coarse for the vibrations. It wasn't refined further, since a small error in their forces would change the static permittivity by under 4%.", "In PBEsol, whose gaps are usually too narrow, the least direct gap is only 0.78 eV, so the index and the figures that follow from it may be too large."]}}, {"method": "revPBE", "program": "dft", "structure_from": "revPBE", "calculation": "the dielectric response", "magnetic_order_of_its_ground_state": "antiferromagnetic", "qualified_as": {"refractive index": "of the electrons alone, at long wavelengths", "birefringence": "of the electrons alone, at long wavelengths; in size"}, "caution": "Some of these results are doubtful; see the notes after them.", "values": {"static permittivity": 27.8, "electronic permittivity": 6.38, "refractive index": 2.53, "birefringence": 0.468}, "details": {"static permittivity": "a mean over directions, with 24.6 along a, 31 along b and 27.7 along c of the calculated Pnma cell", "electronic permittivity": "a mean over directions, with 7.14 along a, 7.14 along b and 4.86 along c of the calculated Pnma cell", "refractive index": "a mean over directions, with 2.67 along a, 2.67 along b and 2.21 along c of the calculated Pnma cell"}, "vCPU_hours": 339, "longest_run": "revPBE DFPT Γ-point phonons, permittivity and Born charges with their ground state (72 atoms, 32 k-points, 144-point k-mesh for the field's response in a reduced basis, spin-polarised): 11 h on 32 vCPUs (AMD EPYC)", "notes_on_the_results": {"notes": ["In revPBE, whose gaps are usually too narrow, the least direct gap is only 0.89 eV, so the index and the figures that follow from it may be too large."]}}, {"method": "RPBE", "program": "dft", "structure_from": "RPBE", "calculation": "the dielectric response", "magnetic_order_of_its_ground_state": "antiferromagnetic", "qualified_as": {"refractive index": "of the electrons alone, at long wavelengths", "birefringence": "of the electrons alone, at long wavelengths; in size"}, "caution": "Some of these results are doubtful; see the notes after them.", "values": {"static permittivity": 28.8, "electronic permittivity": 6.3, "refractive index": 2.51, "birefringence": 0.456}, "details": {"static permittivity": "a mean over directions, with 25.1 along a, 32.5 along b and 28.7 along c of the calculated Pnma cell", "electronic permittivity": "a mean over directions, with 7.01 along a, 7.06 along b and 4.84 along c of the calculated Pnma cell", "refractive index": "a mean over directions, with 2.65 along a, 2.66 along b and 2.2 along c of the calculated Pnma cell"}, "vCPU_hours": 378, "longest_run": "RPBE DFPT Γ-point phonons, permittivity and Born charges with their ground state (72 atoms, 36 k-points, 192-point k-mesh for the field's response in a reduced basis, spin-polarised): 12 h on 32 vCPUs (AMD EPYC)", "notes_on_the_results": {"notes": ["In RPBE, whose gaps are usually too narrow, the least direct gap is only 0.89 eV, so the index and the figures that follow from it may be too large."]}}], "GGAs with dispersion forces": [{"method": "PBE+D3", "program": "The DFT code and perhaps", "structure_from": "PBE+D3", "calculation": "the dielectric response", "magnetic_order_of_its_ground_state": "antiferromagnetic", "qualified_as": {"refractive index": "of the electrons alone, at long wavelengths", "birefringence": "of the electrons alone, at long wavelengths; in size"}, "caution": "Some of these results are doubtful; see the notes after them.", "values": {"electronic permittivity": 6.71, "refractive index": 2.59, "birefringence": 0.544}, "details": {"electronic permittivity": "a mean over directions, with 7.67 along a, 7.5 along b and 4.95 along c of the calculated Pnma cell", "refractive index": "a mean over directions, with 2.77 along a, 2.74 along b and 2.23 along c of the calculated Pnma cell"}, "vCPU_hours": 502, "longest_run": "PBE+D3 DFPT Γ-point phonons, permittivity and Born charges with their ground state, unfinished (72 atoms, 32 k-points, spin-polarised): 15 h on 32 vCPUs (AMD EPYC)", "notes_on_the_results": {"notes": ["In PBE+D3, whose gaps are usually too narrow, the least direct gap is only 0.87 eV, so the index and the figures that follow from it may be too large."]}}, {"method": "revPBE+D3", "program": "dft", "structure_from": "revPBE+D3", "calculation": "the dielectric response", "magnetic_order_of_its_ground_state": "antiferromagnetic", "qualified_as": {"refractive index": "of the electrons alone, at long wavelengths", "birefringence": "of the electrons alone, at long wavelengths; in size"}, "caution": "Some of these results are doubtful; see the notes after them.", "values": {"static permittivity": 22.6, "electronic permittivity": 6.57, "refractive index": 2.56, "birefringence": 0.516}, "details": {"static permittivity": "a mean over directions, with 21.5 along a, 24.7 along b and 21.6 along c of the calculated Pnma cell", "electronic permittivity": "a mean over directions, with 7.48 along a, 7.31 along b and 4.92 along c of the calculated Pnma cell", "refractive index": "a mean over directions, with 2.73 along a, 2.7 along b and 2.22 along c of the calculated Pnma cell"}, "vCPU_hours": 331, "longest_run": "revPBE+D3 DFPT Γ-point phonons, permittivity and Born charges with their ground state (72 atoms, 32 k-points, 144-point k-mesh for the field's response in a reduced basis, spin-polarised): 10 h on 32 vCPUs (AMD EPYC)", "notes_on_the_results": {"notes": ["In revPBE+D3, whose gaps are usually too narrow, the least direct gap is only 0.90 eV, so the index and the figures that follow from it may be too large."]}}], "meta-GGAs": [{"method": "r²SCAN+D3, with HSE06's ε∞", "program": "dft", "structure_from": "r²SCAN+D3", "calculation": "the dielectric response", "magnetic_order_of_its_ground_state": "antiferromagnetic", "caution": "Some of these results are doubtful; see the notes after them.", "values": {"static permittivity": 18.2}, "details": {"static permittivity": "a mean over directions, with 16.8 along a, 19 along b and 18.8 along c of the calculated Pnma cell"}, "vCPU_hours": 84, "longest_run": "r²SCAN+D3 finite-difference Γ-point phonons with their ground state (36 atoms, 36 k-points, spin-polarised): 59 min on 16 vCPUs (AMD EPYC)", "time_is_shared_with": ["HSE06"]}, {"method": "r²SCAN+D4, with HSE06's ε∞", "program": "dft", "structure_from": "r²SCAN+D4", "calculation": "the dielectric response", "magnetic_order_of_its_ground_state": "antiferromagnetic", "caution": "Some of these results are doubtful; see the notes after them.", "values": {"static permittivity": 18.6}, "details": {"static permittivity": "a mean over directions, with 17.1 along a, 19.5 along b and 19.3 along c of the calculated Pnma cell"}, "vCPU_hours": 106, "longest_run": "HSE06 DFPT permittivity and Born charges with their ground state (36 atoms, 12 k-points, spin-polarised): 78 min on 32 vCPUs (Intel Xeon)", "time_is_shared_with": ["HSE06"]}, {"method": "r²SCAN+rVV10, with HSE06's ε∞", "program": "dft", "structure_from": "r²SCAN+rVV10", "calculation": "the dielectric response", "magnetic_order_of_its_ground_state": "antiferromagnetic", "caution": "Some of these results are doubtful; see the notes after them.", "values": {"static permittivity": 17.9}, "details": {"static permittivity": "a mean over directions, with 16.6 along a, 18.7 along b and 18.4 along c of the calculated Pnma cell"}, "vCPU_hours": 103, "longest_run": "r²SCAN+rVV10 finite-difference Γ-point phonons with their ground state (36 atoms, 36 k-points, spin-polarised): 2.5 h on 16 vCPUs (AMD EPYC)", "time_is_shared_with": ["HSE06"]}, {"method": "r²SCAN, with HSE06's ε∞", "program": "dft", "structure_from": "r²SCAN", "calculation": "the dielectric response", "magnetic_order_of_its_ground_state": "antiferromagnetic", "caution": "Some of these results are doubtful; see the notes after them.", "values": {"static permittivity": 19.0}, "details": {"static permittivity": "a mean over directions, with 17.4 along a, 19.9 along b and 19.8 along c of the calculated Pnma cell"}, "vCPU_hours": 93, "longest_run": "r²SCAN finite-difference Γ-point phonons with their ground state (36 atoms, 36 k-points, spin-polarised): 57 min on 16 vCPUs (AMD EPYC)", "time_is_shared_with": ["HSE06"]}], "functionals with a Hubbard U": [{"method": "r²SCAN+U, with HSE06's ε∞", "program": "dft", "structure_from": "r²SCAN+U", "calculation": "the dielectric response", "magnetic_order_of_its_ground_state": "antiferromagnetic", "caution": "Some of these results are doubtful; see the notes after them.", "values": {"static permittivity": 19.1}, "details": {"static permittivity": "a mean over directions, with 17.5 along a, 20.1 along b and 19.9 along c of the calculated Pnma cell"}, "vCPU_hours": 107, "longest_run": "r²SCAN+U finite-difference Γ-point phonons with their ground state (36 atoms, 36 k-points, spin-polarised): 2.0 h on 16 vCPUs (Intel Xeon)", "time_is_shared_with": ["HSE06"]}], "hybrid functionals": [{"method": "HSE06", "program": "dft", "structure_from": "r²SCAN", "calculation": "the dielectric response", "magnetic_order_of_its_ground_state": "antiferromagnetic", "qualified_as": {"electronic permittivity": "on the structure from r²SCAN", "refractive index": "on the structure from r²SCAN, of the electrons alone, at long wavelengths", "birefringence": "on the structure from r²SCAN, of the electrons alone, at long wavelengths; in size"}, "caution": "Some of these results are doubtful; see the notes after them.", "values": {"electronic permittivity": 4.31, "refractive index": 2.08, "birefringence": 0.0643}, "details": {"electronic permittivity": "a mean over directions, with 4.42 along a, 4.36 along b and 4.16 along c of the calculated Pnma cell", "refractive index": "a mean over directions, with 2.1 along a, 2.09 along b and 2.04 along c of the calculated Pnma cell"}, "vCPU_hours": 32, "longest_run": "HSE06 DFPT permittivity and Born charges with their ground state (36 atoms, 12 k-points, spin-polarised): 51 min on 32 vCPUs (Intel Xeon)", "time_is_shared_with": ["r²SCAN, with HSE06's ε∞"]}, {"method": "HSE06", "program": "dft", "structure_from": "r²SCAN+rVV10", "calculation": "the dielectric response", "magnetic_order_of_its_ground_state": "antiferromagnetic", "qualified_as": {"electronic permittivity": "on the structure from r²SCAN+rVV10", "refractive index": "on the structure from r²SCAN+rVV10, of the electrons alone, at long wavelengths", "birefringence": "on the structure from r²SCAN+rVV10, of the electrons alone, at long wavelengths; in size"}, "caution": "Some of these results are doubtful; see the notes after them.", "values": {"electronic permittivity": 4.33, "refractive index": 2.08, "birefringence": 0.0651}, "details": {"electronic permittivity": "a mean over directions, with 4.44 along a, 4.38 along b and 4.17 along c of the calculated Pnma cell", "refractive index": "a mean over directions, with 2.11 along a, 2.09 along b and 2.04 along c of the calculated Pnma cell"}, "vCPU_hours": 23, "longest_run": "HSE06 DFPT permittivity and Born charges with their ground state (36 atoms, 12 k-points, spin-polarised): 37 min on 32 vCPUs (AMD EPYC)", "time_is_shared_with": ["r²SCAN+rVV10, with HSE06's ε∞"]}, {"method": "HSE06", "program": "dft", "structure_from": "r²SCAN+D3", "calculation": "the dielectric response", "magnetic_order_of_its_ground_state": "antiferromagnetic", "qualified_as": {"electronic permittivity": "on the structure from r²SCAN+D3", "refractive index": "on the structure from r²SCAN+D3, of the electrons alone, at long wavelengths", "birefringence": "on the structure from r²SCAN+D3, of the electrons alone, at long wavelengths; in size"}, "caution": "Some of these results are doubtful; see the notes after them.", "values": {"electronic permittivity": 4.33, "refractive index": 2.08, "birefringence": 0.065}, "details": {"electronic permittivity": "a mean over directions, with 4.44 along a, 4.37 along b and 4.17 along c of the calculated Pnma cell", "refractive index": "a mean over directions, with 2.11 along a, 2.09 along b and 2.04 along c of the calculated Pnma cell"}, "vCPU_hours": 25, "longest_run": "HSE06 DFPT permittivity and Born charges with their ground state (36 atoms, 12 k-points, spin-polarised): 42 min on 32 vCPUs (AMD EPYC)", "time_is_shared_with": ["r²SCAN+D3, with HSE06's ε∞"]}, {"method": "HSE06", "program": "dft", "structure_from": "r²SCAN+D4", "calculation": "the dielectric response", "magnetic_order_of_its_ground_state": "antiferromagnetic", "qualified_as": {"electronic permittivity": "on the structure from r²SCAN+D4", "refractive index": "on the structure from r²SCAN+D4, of the electrons alone, at long wavelengths", "birefringence": "on the structure from r²SCAN+D4, of the electrons alone, at long wavelengths; in size"}, "caution": "Some of these results are doubtful; see the notes after them.", "values": {"electronic permittivity": 4.32, "refractive index": 2.08, "birefringence": 0.0647}, "details": {"electronic permittivity": "a mean over directions, with 4.43 along a, 4.37 along b and 4.16 along c of the calculated Pnma cell", "refractive index": "a mean over directions, with 2.11 along a, 2.09 along b and 2.04 along c of the calculated Pnma cell"}, "vCPU_hours": 45, "longest_run": "HSE06 DFPT permittivity and Born charges with their ground state (36 atoms, 12 k-points, spin-polarised): 78 min on 32 vCPUs (Intel Xeon)", "time_is_shared_with": ["r²SCAN+D4, with HSE06's ε∞"]}, {"method": "HSE06", "program": "dft", "structure_from": "r²SCAN+U", "calculation": "the dielectric response", "magnetic_order_of_its_ground_state": "antiferromagnetic", "qualified_as": {"electronic permittivity": "on the structure from r²SCAN+U", "refractive index": "on the structure from r²SCAN+U, of the electrons alone, at long wavelengths", "birefringence": "on the structure from r²SCAN+U, of the electrons alone, at long wavelengths; in size"}, "caution": "Some of these results are doubtful; see the notes after them.", "values": {"electronic permittivity": 4.31, "refractive index": 2.08, "birefringence": 0.065}, "details": {"electronic permittivity": "a mean over directions, with 4.42 along a, 4.36 along b and 4.15 along c of the calculated Pnma cell", "refractive index": "a mean over directions, with 2.1 along a, 2.09 along b and 2.04 along c of the calculated Pnma cell"}, "vCPU_hours": 23, "longest_run": "HSE06 DFPT permittivity and Born charges with their ground state (36 atoms, 12 k-points, spin-polarised): 37 min on 32 vCPUs (AMD EPYC)", "time_is_shared_with": ["r²SCAN+U, with HSE06's ε∞"]}]}, "without_a_value": [{"methods": ["the dielectric response, on HSE06"], "why": "It ran, and gave no value of this that we count. Its report says: This tool's values are printed only as calculated, and are too unsure to count as results. The response to a field didn't converge with the k-points of our usual mesh, and a run on a finer one gave no result. "}, {"methods": ["the dielectric response, on HSE06+D3"], "why": "It ran, and gave no value of this that we count. Its report says: This tool's values are printed only as calculated, and are too unsure to count as results. The response to a field didn't converge with the k-points of our usual mesh, and a run on a finer one gave no result. "}, {"methods": ["the dielectric response, on HSEsol"], "why": "It ran, and gave no value of this that we count. Its report says: This tool's values are printed only as calculated, and are too unsure to count as results. The response to a field didn't converge with the k-points of our usual mesh, and a run on a finer one gave no result. "}, {"methods": ["the dielectric response, on PBE0"], "why": "It ran, and gave no value of this that we count. Its report says: This tool's values are printed only as calculated, and are too unsure to count as results. The response to a field didn't converge with the k-points of our usual mesh, and a run on a finer one gave no result. "}, {"methods": ["the dielectric response, on B3LYP"], "why": "It ran, and gave no value of this that we count. Its report says: This tool's values are printed only as calculated, and are too unsure to count as results. The response to a field didn't converge with the k-points of our usual mesh, and a run on a finer one gave no result. It has a soft vibration that may be polar, which may need a finer k-mesh than is used for a cell of this size. "}, {"methods": ["the dielectric response, on r²SCANh"], "why": "It ran, and gave no value of this that we count. Its report says: A magnet's response isn't set up here in r²SCANh."}, {"methods": ["the dielectric response, on r²SCAN0"], "why": "It ran, and gave no value of this that we count. Its report says: A magnet's response isn't set up here in r²SCAN0."}], "notes_on_the_results": {"notes_on_several_methods": [{"methods": ["r²SCAN+D3, with HSE06's ε∞", "r²SCAN+D4, with HSE06's ε∞", "r²SCAN+rVV10, with HSE06's ε∞", "r²SCAN, with HSE06's ε∞", "r²SCAN+U, with HSE06's ε∞", "HSE06"], "note": "The field's k-mesh was a little too coarse. So the response is corrected by half of the change that PBEsol+U shows from that mesh to a converged one, since HSE06's electronic permittivity changed by about that share in our tests."}]}}